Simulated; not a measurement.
{"material": "amorphous SiO₂/largely crystalline HfO₂ with an oxide layer of 50% Nb and 50% P", "family": "dipole layers between amorphous silica and largely crystalline hafnia", "design": {"dopant": "P", "codopant": "Nb", "share": 50}, "added_cations_1e14_per_cm2": {"Nb": 3.63, "P": 3.63}, "method": "Learned potentials made this structure. NEP89 quenched the two films, and PET-MAD relaxed them, and then, with every mass set to 25 u, melted the middle of the stack at 5000 K, held it at 3200 K for 4.5 ps, cooled it to 1400 K in 9 ps and then to 100 K, and relaxed it. r²SCAN at 500 eV (PAW, Γ point, dipole correction) then relaxed it for up to 12 steps, towards 0.12 eV/Å. Atoms tagged 0 stayed where the potentials put them, and those tagged 2 moved as one body. The undoped stacks' and crystalline oxides' values were calculated beforehand in the DFT code, with the same PAW files. A threshold shift is the vacuum step of a blank, which is the same stack with a layer of HfO₂, less this stack's. In trials with P alone, no chain of bonds joined the silica to the hafnia in 3 of 16 cells. The shift of such a cell is that of two separate faces with the oxide between them, and not of a bonded gate stack.", "check_against_measurements": "This method missed its check: for six elements, differences between mean shifts were 0.32 V off, where 0.25 was allowed and predicting no change gives 0.44. That supports a large change's direction, and not its size. The other quantities are unchecked. No measured shift was compared for Nb. No measured shift was compared for P.", "limits": "There is no silicon channel, gate metal or fixed charge, and the layer was put at the interface by hand. The potentials have no explicit long-range electrostatics. PET-MAD's energies favour large dipoles more than r²SCAN's do, so it probably exaggerates differences between layers. The slab's free faces can set its gap. The melt's height is fixed by an assumed volume for each oxide, which the added thickness mostly repeats.", "note": "This is one small glass. Its step scatters from glass to glass by 0.6 to 1.2 V, depending on the layer, so only the mean of many is a prediction. A state's shares are as the DFT code divides it among the atoms, and another division would give other shares.", "zero_of_the_shifts": "The blank only adds HfO₂ to HfO₂, which should shift nothing, yet its vacuum step lies 0.26 ± 0.05 V from that of the stack with no layer, for an unknown cause. So the zero of these shifts is unsure by about that much, and those from the blank were mostly more negative than the measured ones.", "threshold_shift_of_all_cells_V": {"mean": -0.368, "standard_error": 0.099, "cells": 125, "mean_from_the_stack_with_no_layer": -0.098}, "r2SCAN": {"vacuum_step_hafnia_less_silica_eV": -2.649, "slab_gap_eV": 2.646, "highest_filled_state_shares": {"O": 0.94, "Si": 0.0, "Hf": 0.01, "P": 0.05, "Nb": 0.0}, "lowest_empty_state_shares": {"O": 0.29, "Si": 0.0, "Hf": 0.04, "P": 0.0, "Nb": 0.66}, "threshold_shift_V": 1.079, "largest_force_left_eV_per_angstrom": 0.079, "dopants": {"Nb": {"effective_coordination_number": 4.48, "oxygen_bond_angstrom": 1.918, "share_of_its_oxygens_on_Si": 0.0, "share_of_its_oxygens_on_Hf": 0.63}, "P": {"effective_coordination_number": 3.91, "oxygen_bond_angstrom": 1.54, "share_of_its_oxygens_on_Si": 0.06, "share_of_its_oxygens_on_Hf": 0.56}}, "Si_O_Si_bridges": 47, "oxygens_on_one_Si": 2, "O_O_bonds": 0}, "structure_from_the_learned_potentials": {"cell_angstrom": [10.5, 10.5, 30.0], "elements": "O Si Si O O Si Si O O Si O O O O O O Si Si O O O O O Si O O O O O Si O O Si Si Si O O O O O Si O Si O O Si O Si O O O O O O Si Si Si O Si O Si O O O O O Si Si Si O O O O O O O Hf O O Hf Hf O Hf O Hf O O Hf O O O Hf O O Hf O Hf O O Hf O O O O Hf O O O Hf Hf O O O Hf O Hf O Hf O O O Hf O Hf O Hf O O O Hf O O Hf O O Hf O Hf O O O Hf O O P O O Nb O O O O O O P O O P O O O O P O Nb O O O Nb O Nb O", "tags": "0111011010010010000011001111000001011000110100110100011000110100110110001221211212112121121222211112112222122112222121112112211212111221221121221111111111111111111111111111", "positions_angstrom": [[3.617, 1.126, 7.346], [0.027, 1.653, 11.749], [7.809, 0.472, 11.838], [7.898, 0.61, 10.201], [2.63, 7.328, 5.52], [6.991, 5.765, 11.593], [3.14, 1.434, 11.44], [6.095, 4.151, 5.757], [6.831, 6.942, 12.685], [1.507, 3.139, 6.143], [9.418, 0.23, 5.974], [1.905, 8.313, 9.894], [2.141, 4.634, 5.904], [0.182, 6.115, 5.966], [6.133, 2.835, 10.086], [10.441, 2.784, 5.81], [6.279, 2.517, 5.947], [1.749, 6.162, 6.296], [7.219, 9.412, 6.825], [8.988, 1.961, 7.897], [3.64, 10.489, 11.938], [10.263, 3.097, 12.548], [2.459, 2.173, 5.246], [8.832, 9.543, 6.926], [6.468, 4.319, 12.172], [4.601, 8.339, 10.939], [9.994, 8.098, 10.766], [0.193, 7.228, 13.204], [9.32, 8.074, 6.53], [2.61, 7.685, 8.615], [4.846, 8.746, 6.287], [6.202, 2.205, 7.546], [6.778, 5.261, 6.747], [6.452, 8.409, 13.273], [9.443, 6.507, 6.902], [10.304, 1.553, 10.126], [6.823, 1.688, 12.33], [1.699, 2.822, 7.738], [9.465, 6.393, 8.533], [7.808, 2.2, 5.495], [1.083, 7.69, 11.187], [5.962, 6.134, 10.402], [3.26, 8.761, 6.063], [0.724, 6.102, 10.736], [5.09, 1.649, 5.23], [9.194, 1.832, 6.272], [2.953, 1.59, 9.836], [3.743, 8.898, 12.165], [9.324, 9.931, 8.425], [8.491, 5.783, 10.943], [3.969, 6.852, 8.929], [2.619, 8.9, 7.541], [6.53, 4.688, 8.247], [9.363, 0.681, 12.346], [5.9, 2.856, 11.682], [3.077, 2.262, 8.374], [6.088, 8.315, 7.193], [6.265, 6.781, 6.702], [9.71, 6.556, 10.172], [1.619, 1.506, 12.044], [3.602, 1.123, 5.716], [4.294, 2.518, 11.931], [8.343, 5.433, 6.403], [1.749, 6.509, 7.903], [7.157, 9.581, 12.368], [6.968, 8.4, 14.794], [5.746, 3.326, 8.624], [9.129, 0.895, 9.163], [5.179, 7.386, 9.819], [5.972, 8.356, 8.825], [3.092, 10.142, 5.213], [4.138, 3.494, 8.474], [4.887, 2.634, 16.821], [0.205, 7.95, 22.764], [0.253, 9.701, 24.718], [9.222, 5.571, 20.852], [1.619, 9.7, 23.244], [5.136, 4.391, 19.036], [6.245, 0.664, 18.903], [6.868, 2.693, 23.262], [10.446, 8.185, 20.753], [5.457, 0.948, 22.773], [0.322, 2.349, 17.237], [3.955, 9.714, 20.664], [9.46, 4.444, 24.354], [2.897, 5.936, 17.416], [8.312, 9.697, 24.784], [0.438, 4.286, 20.563], [1.11, 8.112, 19.175], [7.979, 4.443, 22.975], [2.203, 2.874, 17.164], [6.868, 6.194, 23.262], [3.055, 9.698, 24.778], [8.314, 6.197, 24.784], [1.619, 2.699, 23.241], [6.533, 9.681, 21.09], [5.114, 8.036, 20.474], [0.88, 0.626, 18.715], [7.834, 3.906, 19.364], [6.871, 9.695, 23.257], [1.337, 9.834, 21.031], [3.778, 0.821, 18.654], [5.498, 2.693, 24.734], [5.452, 4.443, 22.776], [1.618, 6.2, 23.243], [2.734, 7.95, 22.959], [6.5, 6.261, 20.932], [7.982, 7.945, 22.97], [9.458, 7.946, 24.354], [4.436, 4.43, 20.821], [6.373, 8.246, 18.846], [5.454, 7.939, 22.775], [8.313, 2.693, 24.787], [9.46, 0.946, 24.352], [5.499, 6.192, 24.734], [2.373, 9.8, 19.082], [0.202, 4.448, 22.762], [5.045, 0.904, 20.656], [0.328, 5.639, 18.683], [8.692, 7.797, 19.783], [0.255, 2.699, 24.719], [3.607, 4.04, 17.749], [4.056, 2.521, 21.0], [4.201, 4.447, 24.356], [5.497, 9.696, 24.725], [2.36, 6.509, 19.367], [1.205, 6.264, 21.099], [2.736, 0.947, 22.958], [8.291, 9.478, 17.439], [4.201, 7.946, 24.356], [3.857, 6.437, 20.819], [6.738, 2.466, 21.051], [0.06, 1.17, 20.518], [2.732, 4.452, 22.96], [0.254, 6.197, 24.72], [7.812, 9.729, 19.492], [0.207, 0.953, 22.762], [4.202, 0.946, 24.354], [2.258, 9.172, 17.091], [1.362, 2.617, 21.219], [7.985, 0.946, 22.967], [6.427, 8.556, 16.626], [3.056, 2.698, 24.77], [3.056, 6.2, 24.775], [8.056, 2.691, 20.255], [2.274, 8.169, 12.281], [10.45, 6.562, 16.335], [5.164, 0.901, 17.343], [4.8, 8.622, 13.39], [8.491, 6.013, 17.781], [2.59, 4.437, 19.632], [1.518, 4.498, 13.865], [9.936, 4.164, 16.89], [9.376, 9.915, 20.764], [8.437, 0.161, 16.314], [0.303, 2.533, 14.989], [8.49, 1.355, 19.61], [0.181, 3.629, 13.961], [5.133, 7.09, 16.458], [6.848, 0.408, 16.231], [0.027, 2.954, 19.127], [9.047, 1.354, 17.025], [9.942, 5.578, 17.402], [9.228, 2.901, 21.241], [3.35, 7.764, 16.577], [9.736, 4.804, 14.301], [3.688, 8.0, 18.816], [9.075, 10.203, 15.09], [7.933, 5.982, 19.714], [4.704, 9.629, 16.58], [0.735, 6.231, 14.496], [2.413, 7.126, 15.086]]}, "structure_after_r2SCAN": {"cell_angstrom": [10.5, 10.5, 30.0], "elements": "O Si Si O O Si Si O O Si O O O O O O Si Si O O O O O Si O O O O O Si O O Si Si Si O O O O O Si O Si O O Si O Si O O O O O O Si Si Si O Si O Si O O O O O Si Si Si O O O O O O O Hf O O Hf Hf O Hf O Hf O O Hf O O O Hf O O Hf O Hf O O Hf O O O O Hf O O O Hf Hf O O O Hf O Hf O Hf O O O Hf O Hf O Hf O O O Hf O O Hf O O Hf O Hf O O O Hf O O P O O Nb O O O O O O P O O P O O O O P O Nb O O O Nb O Nb O", "tags": "0111011010010010000011001111000001011000110100110100011000110100110110001221211212112121121222211112112222122112222121112112211212111221221121221111111111111111111111111111", "positions_angstrom": [[3.617, 1.126, 7.346], [-0.016, 1.738, 11.716], [7.803, 0.5, 11.868], [7.901, 0.611, 10.226], [2.63, 7.328, 5.52], [6.956, 5.81, 11.627], [3.09, 1.503, 11.449], [6.095, 4.151, 5.757], [6.792, 6.98, 12.736], [1.507, 3.139, 6.143], [9.418, 0.23, 5.974], [1.897, 8.355, 9.86], [2.141, 4.634, 5.904], [0.182, 6.115, 5.966], [6.125, 2.85, 10.095], [10.441, 2.784, 5.81], [6.279, 2.517, 5.947], [1.749, 6.162, 6.296], [7.219, 9.412, 6.825], [8.988, 1.961, 7.897], [3.504, 10.532, 11.958], [10.122, 3.231, 12.391], [2.459, 2.173, 5.246], [8.832, 9.543, 6.926], [6.442, 4.351, 12.182], [4.507, 8.407, 10.898], [9.959, 8.168, 10.639], [-0.256, 7.55, 13.119], [9.32, 8.074, 6.53], [2.61, 7.685, 8.615], [4.846, 8.746, 6.287], [6.202, 2.205, 7.546], [6.778, 5.261, 6.747], [6.362, 8.452, 13.276], [9.443, 6.507, 6.902], [10.294, 1.564, 10.106], [6.815, 1.722, 12.34], [1.699, 2.822, 7.738], [9.465, 6.393, 8.533], [7.808, 2.2, 5.495], [1.025, 7.764, 11.098], [5.917, 6.191, 10.456], [3.26, 8.761, 6.063], [0.661, 6.159, 10.787], [5.09, 1.649, 5.23], [9.194, 1.832, 6.272], [2.934, 1.608, 9.845], [3.636, 8.94, 12.126], [9.324, 9.931, 8.425], [8.445, 5.855, 10.956], [3.969, 6.852, 8.929], [2.619, 8.9, 7.541], [6.53, 4.688, 8.247], [9.364, 0.741, 12.358], [5.886, 2.882, 11.686], [3.077, 2.262, 8.374], [6.088, 8.315, 7.193], [6.265, 6.781, 6.702], [9.661, 6.594, 10.155], [1.574, 1.669, 12.062], [3.602, 1.123, 5.716], [4.281, 2.541, 11.953], [8.343, 5.433, 6.403], [1.749, 6.509, 7.903], [7.119, 9.609, 12.396], [6.714, 8.442, 14.856], [5.746, 3.326, 8.624], [9.115, 0.891, 9.157], [5.15, 7.428, 9.826], [5.972, 8.356, 8.825], [3.092, 10.142, 5.213], [4.138, 3.494, 8.474], [4.074, 2.944, 16.578], [-0.68, 8.326, 22.546], [-0.632, 10.078, 24.5], [8.369, 5.964, 20.629], [0.734, 10.076, 23.026], [4.285, 4.706, 18.873], [5.401, 0.988, 18.651], [5.983, 3.069, 23.044], [9.624, 8.548, 20.527], [4.572, 1.324, 22.556], [-0.494, 2.685, 17.041], [3.108, 10.069, 20.447], [8.575, 4.82, 24.136], [2.117, 6.278, 17.245], [7.427, 10.074, 24.566], [-0.421, 4.658, 20.33], [0.302, 8.471, 18.958], [7.094, 4.819, 22.757], [1.389, 3.228, 17.097], [5.983, 6.57, 23.044], [2.17, 10.074, 24.56], [7.429, 6.573, 24.566], [0.734, 3.075, 23.023], [5.677, 10.053, 20.876], [4.276, 8.383, 20.259], [0.035, 0.994, 18.5], [6.986, 4.3, 19.162], [5.986, 10.071, 23.04], [0.481, 10.203, 20.816], [2.956, 1.139, 18.382], [4.613, 3.069, 24.516], [4.568, 4.819, 22.558], [0.733, 6.576, 23.026], [1.849, 8.326, 22.742], [5.683, 6.68, 20.728], [7.098, 8.321, 22.752], [8.573, 8.322, 24.136], [3.512, 4.744, 20.625], [5.594, 8.575, 18.642], [4.569, 8.315, 22.557], [7.428, 3.069, 24.569], [8.575, 1.323, 24.135], [4.614, 6.568, 24.516], [1.536, 10.165, 18.85], [-0.682, 4.825, 22.544], [4.203, 1.243, 20.412], [-0.488, 5.985, 18.462], [7.893, 8.179, 19.546], [-0.63, 3.075, 24.501], [2.826, 4.392, 17.516], [3.176, 2.826, 20.776], [3.316, 4.823, 24.138], [4.612, 10.072, 24.507], [1.538, 6.863, 19.158], [0.35, 6.648, 20.886], [1.852, 1.324, 22.74], [7.55, 9.9, 17.283], [3.316, 8.322, 24.138], [3.024, 6.793, 20.624], [5.874, 2.84, 20.825], [-0.798, 1.542, 20.304], [1.847, 4.828, 22.742], [-0.631, 6.573, 24.502], [6.989, 10.104, 19.295], [-0.678, 1.329, 22.544], [3.318, 1.322, 24.136], [1.496, 9.519, 16.894], [0.491, 2.986, 21.008], [7.1, 1.322, 22.749], [5.731, 8.854, 16.453], [2.171, 3.075, 24.552], [2.171, 6.576, 24.557], [7.2, 3.077, 20.045], [2.15, 8.214, 12.258], [9.682, 6.885, 16.114], [4.333, 1.209, 17.07], [4.701, 8.657, 13.342], [7.691, 6.388, 17.554], [1.733, 4.799, 19.455], [1.086, 4.733, 13.932], [9.12, 4.512, 16.655], [8.534, 10.288, 20.567], [7.64, 0.56, 16.132], [-0.29, 2.792, 14.883], [7.625, 1.737, 19.404], [-0.221, 3.858, 13.81], [4.43, 7.398, 16.351], [6.041, 0.678, 16.0], [-0.849, 3.319, 18.922], [8.158, 1.804, 16.826], [9.133, 5.921, 17.18], [8.359, 3.283, 21.043], [2.66, 8.135, 16.425], [9.253, 5.006, 13.949], [2.895, 8.341, 18.62], [8.332, 10.652, 14.92], [7.09, 6.378, 19.483], [3.945, 9.903, 16.31], [0.146, 6.497, 14.395], [1.798, 7.428, 14.944]]}, "run_times": ["melt and quench of 2 cells with the learned potential PET-MAD, 64 runs (172 atoms): 2,159 to 6,848 s each on 4 vCPUs (AMD EPYC, Intel Xeon).", "r²SCAN relaxation, 127 runs (172 atoms): 137 to 785 s each on 16 vCPUs (AMD EPYC, Intel Xeon).", "HSE06 single point, 4 runs (172 atoms): 536 to 922 s each on 16 vCPUs (AMD EPYC, Intel Xeon)."]}